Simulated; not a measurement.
{"molecule": "Ta(NtBu)F3", "what": "How (tert-butylimido)trifluorotantalum ionises, takes up an electron and breaks into ions, in the gas", "formula": "C4H9F3NTa", "ligands": {"NtBu": "tert-butylimido"}, "about": "Each species is calculated as one molecule in vacuum, in its lowest form found. Molecules are chosen to fill series, and some have never been made.", "series": ["The ions of M(NtBu)F3, in the gas", "The ions of TaF3X (X doubly bound), in the gas", "The ions of Ta(NtBu)X3, in the gas", "The ions of Ta(NtBu)Fₙ, in the gas", "Ions by the loss of NtBu from M(NtBu)F3, in the gas", "Ions by the loss of X from TaF3X (X doubly bound), in the gas", "Ions by the loss of NtBu from Ta(NtBu)X3, in the gas", "Ions by the loss of NtBu from Ta(NtBu)Fₙ, in the gas", "Ions by the loss of F from M(NtBu)F3, in the gas", "Ions by the loss of F from TaF3X (X doubly bound), in the gas", "Ions by the loss of X from Ta(NtBu)X3, in the gas", "Ions by the loss of F from Ta(NtBu)Fₙ, in the gas"], "method": {"program": "PySCF 2.15.1, with density fitting. Our own code converges most of its orbitals, by direct minimisation, moves the atoms, and does some of its sums in a faster order.", "structures": "Relaxed in ωB97X-D3(BJ) and def2-TZVP (def2-SVP on C and H past 12 atoms), with core potentials beyond Kr, and with diffuse s and p functions for an anion. Differences of its forces gave the harmonic vibrations. Hirshfeld's charges and spins rest on spherical, spin-restricted Hartree–Fock atoms in their ground configurations, with fractional fillings.", "search": "A neutral's shapes, conformers and spins were searched with the learned potential OrbMol-v2, and then with DFT. Each ion was relaxed in its likely spins, first in def2-SVP, from the neutral's structure, from forms that the potential proposed and, with up to 8 atoms, from stretched and bent ones. It's the lowest form that any start reached, even if its bonds changed. Other isomers weren't searched for, and may lie lower.", "energies": "Differences of single points on those structures, with all electrons and scalar relativity (X2C), in x2c-TZVPPall with diffuse s, p and d functions (on H, x2c-TZVPall with a diffuse s). Each electronic state is the lowest found in ωB97X-D3(BJ), and the other methods start from it. Open shells are unrestricted, and so is a singlet where that was found to lower it. The main method is ωB97M-V, whose VV10 term is added after convergence, and B2GP-PLYP is a double hybrid. Each species has the spin that is lowest in ωB97M-V, unless all three other functionals put another lower. PBE0, and r²SCAN more so, tend to spread a hole or an extra electron too widely, which makes such ions too stable. An anion counts only if it holds its electron, in ωB97M-V and at its own structure, since the energy of one that doesn't depends on the basis.", "shared_terms": "Every method's value includes the same spin–orbit shift, from two-component X2C with Boettger's screening, in a split-valence basis, with 30% exact and 70% non-collinear Slater exchange, whose spin part is scaled where a transition metal's spin would otherwise change. In tests that scaling itself lowered a state by up to 0.14 eV (2% of an ionisation energy), and which states had it isn't recorded. The shift can also miss much of a degenerate level's lowering, which matters most in small radicals of heavy metals. Adiabatic values and thresholds are for 0 K, with the same unscaled zero-point energies. Vertical ones have none. An affinity is positive where the anion lies below the neutral.", "neutrals_whose_search_was_refined_in_PBE0-D3(BJ)_in_dft": ["Ta(NtBu)F3", "TaF3", "Ta(NtBu)F2"]}, "checks_against_measurements": ["On 24 measured vertical ionisation energies of transition metals' compounds (d⁰ and d¹⁰ halides and oxides, metallocenes and two carbonyls), ωB97M-V is off by a mean of 0.22 eV (2.3%), which passes the limit of 5% that was set beforehand, as do its trends. It had no case like this one, so this counts as unchecked.", "On 23 measured adiabatic ionisation energies of transition metals' compounds (small oxides, carbonyls, Cp compounds and three monofluorides), ωB97M-V is off by a mean of 0.22 eV (2.9%), which passes the limit of 5% that was set beforehand, as do its trends. It had no case like this one, so this counts as unchecked.", "On 36 measured adiabatic electron affinities of transition metals' compounds (mostly oxides and carbonyls, with only two halides), ωB97M-V is off by a mean of 0.20 eV (9.8%), which passes the limit of 12% that was set beforehand, as do its trends. It had no case like this one, so this counts as unchecked.", "On 14 measured vertical detachment energies (two thirds of them of metal halides' closed-shell anions), ωB97M-V is off by a mean of 0.13 eV (2.7%), but that is too few to judge. It gave no value for 1 more. Its mean signed error is -2.0%, and its largest is 0.22 eV. Its differences between related molecules are 17% off, and 5 of the 5 that are clearly not zero have the right sign. The other methods' mean errors are PBE0-D3(BJ) 11.1% on 14, r²SCAN-D4 15.0% on 14, B2GP-PLYP-D3(BJ) 5.4% on 14, CCSD(T) 1.2% on 14.", "On 16 measured thresholds of dissociative ionisation (of halomethanes, three hydrides and three carbonyls), ωB97M-V is off by a mean of 0.25 eV (2.1%), which passes the limit of 3% that was set beforehand, as do its trends. It had no case like this one, so this counts as unchecked.", "Vertical affinities and the other thresholds have no check of their own."], "check_of_the_search": "120 of these molecules, of up to 25 atoms, were drawn at random and calculated again from other starts, with twice the search. Of 63 main-group ones, 59 kept their ionisation energies and adiabatic affinity within 0.05 eV (about 0.5% of an ionisation energy), and in 1 a value changed by over 0.2 eV or only one search found the ion. Of 57 with a transition metal, 54 kept their ionisation energies and adiabatic affinity within 0.05 eV (about 0.5% of an ionisation energy), and in none a value changed by over 0.2 eV or only one search found the ion.", "check_in_a_second_code": "Psi4 1.11 repeated ωB97M-V's single points for 56 small molecules drawn at random, from its own first guess and with no search for the electronic state. Of 99 adiabatic ionisation energies and affinities, 88 agree within 0.02 eV (about 0.2% of an ionisation energy, or 1% of an affinity), and 9 differ by over 0.1 eV. In 8 of those Psi4's total energies are the higher, as they would be if it stopped in a higher state. The median difference is 0.3 meV. ", "ionisation": {"vertical_ionisation_energy": {"eV": {"ωB97M-V": 9.72, "PBE0-D3(BJ)": 9.56, "r²SCAN-D4": 9.4, "B2GP-PLYP-D3(BJ)": 9.93}, "agreement": "They agree on its sign, and span 0.53 eV (5% of ωB97M-V's).", "of_which_eV": {"spin–orbit": -0.04}}, "adiabatic_ionisation_energy": {"eV": {"ωB97M-V": 9.14, "PBE0-D3(BJ)": 8.98, "r²SCAN-D4": 8.84, "B2GP-PLYP-D3(BJ)": 9.32}, "agreement": "They agree on its sign, and span 0.48 eV (5% of ωB97M-V's).", "of_which_eV": {"zero-point": -0.04, "spin–orbit": -0.01}}, "the_ion's_relaxation_from_the_neutral's_structure_in_ωB97M-V_eV": -0.57, "the_orbital_that_is_emptied_in_ωB97M-V": {"percent_on": {"N 2p": 53, "Ta 5d": 18, "C 2p": 16, "F 2p": 6}, "rms_radius_Å": 1.7, "without_that_electron_it_is_a": "doublet"}}, "attachment": {"adiabatic_electron_affinity": {"eV": {"ωB97M-V": 0.69, "PBE0-D3(BJ)": 0.62, "r²SCAN-D4": 0.64, "B2GP-PLYP-D3(BJ)": 0.55}, "agreement": "They agree on its sign, and span 0.14 eV (20% of ωB97M-V's).", "of_which_eV": {"zero-point": 0.06, "spin–orbit": -0.03}}, "anion's_vertical_detachment_energy": {"eV": {"ωB97M-V": 2.08, "PBE0-D3(BJ)": 2.06, "r²SCAN-D4": 2.04, "B2GP-PLYP-D3(BJ)": 1.91}, "agreement": "They agree on its sign, and span 0.17 eV (8% of ωB97M-V's).", "of_which_eV": {"spin–orbit": 0.01}}, "the_extra_electron's_orbital_in_the_relaxed_anion_in_ωB97M-V": {"percent_on": {"Ta 5d": 56, "Ta 6s": 28, "F 2p": 7, "beyond the free atoms' filled and partly filled shells": 4}, "rms_radius_Å": 1.7, "without_that_electron_it_is_a": "singlet"}, "notes": ["At the neutral's structure, Ta(NtBu)F3⁻ isn't bound in these calculations, so no vertical affinity is given."]}, "breaking": {"a_threshold_is": "The least energy that an electron has to bring, for two parts at rest in their lowest forms. An ion can appear later than that, since no barrier or rate of breaking is calculated, and attachment happens only at the molecule's resonances, which aren't calculated either. A negative threshold means that the step gives out energy. To break a bond into neutrals or an ion pair, an electron usually has to excite the molecule first, which can take several eV more than the energy given. Only the breaks that are listed were calculated, and another, such as one within a ligand or the loss of H2 or HX, may need less.", "breaks": [{"parts": [{"species": "TaF3", "name": "tantalum trifluoride", "spins": {"TaF3": "singlet", "TaF3⁺": "doublet", "TaF3⁻": "doublet"}, "in_ωB97M-V_eV": {"adiabatic ionisation energy": 8.29, "adiabatic electron affinity": 0.69}}, {"species": "NtBu", "name": "tert-butylnitrene", "spins": {"NtBu": "triplet", "NtBu⁺": "doublet", "NtBu⁻": "doublet"}, "in_ωB97M-V_eV": {"adiabatic ionisation energy, to NtBu⁺ (rearranged)": 6.0, "adiabatic electron affinity": 0.28}, "notes": ["NtBu⁺ has 1 stretched or broken C–C bond (2.60 Å) and 1 new C–N contact at a bonding distance (1.42 Å)."]}], "thresholds": [{"bond dissociation energy at 0 K": "Ta(NtBu)F3 → TaF3 + NtBu", "eV": {"ωB97M-V": 5.71, "PBE0-D3(BJ)": 5.87, "r²SCAN-D4": 5.93, "B2GP-PLYP-D3(BJ)": 6.15}, "agreement": "They agree on its sign, and span 0.44 eV (8% of ωB97M-V's).", "of_which_eV": {"zero-point": -0.12, "spin–orbit": -0.01}}, {"dissociative ionisation": "e⁻ + Ta(NtBu)F3 → TaF3⁺ + NtBu + 2 e⁻", "eV": {"ωB97M-V": 14.0, "PBE0-D3(BJ)": 13.97, "r²SCAN-D4": 13.9, "B2GP-PLYP-D3(BJ)": 14.34}, "agreement": "They agree on its sign, and span 0.44 eV (3% of ωB97M-V's).", "of_which_eV": {"zero-point": -0.11, "spin–orbit": 0.03}, "dissociation_energy_of_Ta(NtBu)F3⁺_into_these_in_ωB97M-V_eV": 4.86}, {"dissociative ionisation": "e⁻ + Ta(NtBu)F3 → TaF3 + NtBu⁺ (rearranged) + 2 e⁻", "eV": {"ωB97M-V": 11.71, "PBE0-D3(BJ)": 11.79, "r²SCAN-D4": 11.83, "B2GP-PLYP-D3(BJ)": 12.16}, "agreement": "They agree on its sign, and span 0.45 eV (4% of ωB97M-V's).", "of_which_eV": {"zero-point": -0.12, "spin–orbit": -0.01}, "dissociation_energy_of_Ta(NtBu)F3⁺_into_these_in_ωB97M-V_eV": 2.57}, {"dissociative attachment": "e⁻ + Ta(NtBu)F3 → TaF3⁻ + NtBu", "eV": {"ωB97M-V": 5.02, "PBE0-D3(BJ)": 5.12, "r²SCAN-D4": 5.16, "B2GP-PLYP-D3(BJ)": 5.42}, "agreement": "They agree on its sign, and span 0.40 eV (8% of ωB97M-V's).", "of_which_eV": {"zero-point": -0.16, "spin–orbit": 0.02}, "dissociation_energy_of_Ta(NtBu)F3⁻_into_these_in_ωB97M-V_eV": 5.71}, {"dissociative attachment": "e⁻ + Ta(NtBu)F3 → TaF3 + NtBu⁻", "eV": {"ωB97M-V": 5.43, "PBE0-D3(BJ)": 5.67, "r²SCAN-D4": 5.64, "B2GP-PLYP-D3(BJ)": 5.91}, "agreement": "They agree on its sign, and span 0.48 eV (9% of ωB97M-V's).", "of_which_eV": {"zero-point": -0.2, "spin–orbit": -0.01}, "dissociation_energy_of_Ta(NtBu)F3⁻_into_these_in_ωB97M-V_eV": 6.12}, {"ion pair": "e⁻ + Ta(NtBu)F3 → TaF3⁻ + NtBu⁺ (rearranged) + e⁻", "eV": {"ωB97M-V": 11.02, "PBE0-D3(BJ)": 11.05, "r²SCAN-D4": 11.07, "B2GP-PLYP-D3(BJ)": 11.43}, "agreement": "They agree on its sign, and span 0.41 eV (4% of ωB97M-V's).", "of_which_eV": {"zero-point": -0.16, "spin–orbit": 0.02}}]}, {"parts": [{"species": "Ta(NtBu)F2", "name": "(tert-butylimido)difluorotantalum", "spins": {"Ta(NtBu)F2": "doublet", "Ta(NtBu)F2⁺": "singlet", "Ta(NtBu)F2⁻": "singlet"}, "in_ωB97M-V_eV": {"adiabatic ionisation energy": 7.89, "adiabatic electron affinity": 1.46}}, {"species": "F", "name": "fluorine atom", "spins": {"F": "doublet", "F⁺": "triplet", "F⁻": "singlet"}, "in_ωB97M-V_eV": {"adiabatic ionisation energy": 17.43, "adiabatic electron affinity": 3.34}}], "thresholds": [{"bond dissociation energy at 0 K": "Ta(NtBu)F3 → Ta(NtBu)F2 + F", "eV": {"ωB97M-V": 6.48, "PBE0-D3(BJ)": 6.37, "r²SCAN-D4": 6.52, "B2GP-PLYP-D3(BJ)": 6.5}, "agreement": "They agree on its sign, and span 0.15 eV (2% of ωB97M-V's).", "of_which_eV": {"zero-point": -0.08, "spin–orbit": 0.03}}, {"dissociative ionisation": "e⁻ + Ta(NtBu)F3 → Ta(NtBu)F2⁺ + F + 2 e⁻", "eV": {"ωB97M-V": 14.36, "PBE0-D3(BJ)": 14.18, "r²SCAN-D4": 14.32, "B2GP-PLYP-D3(BJ)": 14.25}, "agreement": "They agree on its sign, and span 0.18 eV (1% of ωB97M-V's).", "of_which_eV": {"zero-point": -0.05, "spin–orbit": 0.0}, "dissociation_energy_of_Ta(NtBu)F3⁺_into_these_in_ωB97M-V_eV": 5.22}, {"dissociative ionisation": "e⁻ + Ta(NtBu)F3 → Ta(NtBu)F2 + F⁺ + 2 e⁻", "eV": {"ωB97M-V": 23.91, "PBE0-D3(BJ)": 23.8, "r²SCAN-D4": 24.05, "B2GP-PLYP-D3(BJ)": 23.87}, "agreement": "They agree on its sign, and span 0.25 eV (1% of ωB97M-V's).", "of_which_eV": {"zero-point": -0.08, "spin–orbit": 0.03}, "dissociation_energy_of_Ta(NtBu)F3⁺_into_these_in_ωB97M-V_eV": 14.77}, {"dissociative attachment": "e⁻ + Ta(NtBu)F3 → Ta(NtBu)F2⁻ + F", "eV": {"ωB97M-V": 5.01, "PBE0-D3(BJ)": 5.06, "r²SCAN-D4": 5.28, "B2GP-PLYP-D3(BJ)": 5.09}, "agreement": "They agree on its sign, and span 0.27 eV (5% of ωB97M-V's).", "of_which_eV": {"zero-point": -0.12, "spin–orbit": 0.02}, "dissociation_energy_of_Ta(NtBu)F3⁻_into_these_in_ωB97M-V_eV": 5.71}, {"dissociative attachment": "e⁻ + Ta(NtBu)F3 → Ta(NtBu)F2 + F⁻", "eV": {"ωB97M-V": 3.14, "PBE0-D3(BJ)": 3.15, "r²SCAN-D4": 3.24, "B2GP-PLYP-D3(BJ)": 3.15}, "agreement": "They agree on its sign, and span 0.10 eV (3% of ωB97M-V's).", "of_which_eV": {"zero-point": -0.08, "spin–orbit": 0.03}, "dissociation_energy_of_Ta(NtBu)F3⁻_into_these_in_ωB97M-V_eV": 3.83}, {"ion pair": "e⁻ + Ta(NtBu)F3 → Ta(NtBu)F2⁺ + F⁻ + e⁻", "eV": {"ωB97M-V": 11.03, "PBE0-D3(BJ)": 10.96, "r²SCAN-D4": 11.03, "B2GP-PLYP-D3(BJ)": 10.89}, "agreement": "They agree on its sign, and span 0.14 eV (1% of ωB97M-V's).", "of_which_eV": {"zero-point": -0.05, "spin–orbit": 0.0}}]}], "notes": ["In ωB97M-V the lowest dissociative ionisation here is e⁻ + Ta(NtBu)F3 → TaF3 + NtBu⁺ (rearranged) + 2 e⁻, at 11.71 eV. It's the lowest in the other methods too.", "Of the thresholds given, the lowest whose ion keeps its own bonds is e⁻ + Ta(NtBu)F3 → TaF3⁺ + NtBu + 2 e⁻, at 14.00 eV.", "In ωB97M-V the lowest dissociative attachment here is e⁻ + Ta(NtBu)F3 → Ta(NtBu)F2 + F⁻, at 3.14 eV. It's the lowest in the other methods too."]}, "structures": [{"species": "Ta(NtBu)F3", "spin": "singlet", "in_ωB97X-D3(BJ)": {"parts": [{"part": "Ta", "count": 1, "Hirshfeld_charge_e": 0.91}, {"part": "NtBu", "count": 1, "distances_Å": {"Ta–N": 1.746}, "Hirshfeld_charge_e": -0.21}, {"part": "F", "count": 3, "distances_Å": {"Ta–F": 1.887}, "Hirshfeld_charge_e": -0.23}], "angles_degrees": {"F–Ta–F": [111], "F–Ta–N": [108]}, "zero_point_energy_eV": 3.641, "atoms_Å": "Ta 0.000 0.000 0.000; C 0.726 3.885 -0.173; C -0.479 3.082 -0.679; C -1.765 3.544 0.021; C -0.617 3.221 -2.201; N -0.263 1.686 -0.366; H 0.598 4.957 -0.395; H 0.839 3.766 0.916; H 1.652 3.537 -0.656; H -2.625 2.950 -0.324; H -1.963 4.606 -0.197; H -1.675 3.422 1.111; H 0.296 2.865 -2.704; H -1.467 2.626 -2.567; H -0.781 4.274 -2.480; F 0.050 -0.955 -1.627; F -1.429 -0.600 1.076; F 1.642 -0.158 0.918"}}, {"species": "Ta(NtBu)F3⁺", "spin": "doublet", "⟨S²⟩_in_ωB97M-V": 0.75, "starts_relaxed": {"by the learned potential": 24, "by DFT": 3}, "in_ωB97X-D3(BJ)": {"parts": [{"part": "Ta", "count": 1, "Hirshfeld_charge_e": 1.15, "Hirshfeld_spin": 0.13}, {"part": "NtBu", "count": 1, "distances_Å": {"Ta–N": 1.849}, "Hirshfeld_charge_e": 0.3, "Hirshfeld_spin": 0.83}, {"part": "F", "count": 3, "distances_Å": {"Ta–F": 1.836}, "Hirshfeld_charge_e": -0.15, "Hirshfeld_spin": 0.01}], "angles_degrees": {"F–Ta–F": [107, 113, 114], "F–Ta–N": [107, 108]}, "zero_point_energy_eV": 3.606, "atoms_Å": "Ta 0.000 0.000 0.000; C 0.976 3.855 0.970; C -0.278 3.207 0.368; C -1.439 3.192 1.467; C -0.790 3.912 -0.895; N -0.107 1.839 0.164; H 0.761 4.903 1.224; H 1.299 3.329 1.880; H 1.796 3.839 0.236; H -2.350 2.726 1.070; H -1.628 4.256 1.677; H -1.106 2.689 2.384; H -0.013 3.897 -1.674; H -1.697 3.426 -1.284; H -1.023 4.961 -0.661; F -1.667 -0.616 -0.462; F 0.388 -0.692 1.656; F 1.285 -0.364 -1.250"}}, {"species": "Ta(NtBu)F3⁻", "spin": "doublet", "⟨S²⟩_in_ωB97M-V": 0.75, "starts_relaxed": {"by the learned potential": 24, "by DFT": 3}, "in_ωB97X-D3(BJ)": {"parts": [{"part": "Ta", "count": 1, "Hirshfeld_charge_e": 0.51, "Hirshfeld_spin": 0.87}, {"part": "NtBu", "count": 1, "distances_Å": {"Ta–N": 1.801}, "Hirshfeld_charge_e": -0.51, "Hirshfeld_spin": 0.04}, {"part": "F", "count": 2, "distances_Å": {"Ta–F": 1.943}, "Hirshfeld_charge_e": -0.32, "Hirshfeld_spin": 0.03}, {"part": "F", "count": 1, "distances_Å": {"Ta–F": 1.981}, "Hirshfeld_charge_e": -0.35, "Hirshfeld_spin": 0.04}], "angles_degrees": {"F–Ta–F": [89, 142], "F–Ta–N": [104, 135]}, "zero_point_energy_eV": 3.582, "atoms_Å": "Ta 0.000 0.000 0.000; C 0.743 3.772 -0.172; C -0.531 3.086 -0.699; C -1.760 3.678 0.018; C -0.654 3.337 -2.214; N -0.469 1.680 -0.450; H 0.726 4.863 -0.347; H 0.845 3.589 0.910; H 1.629 3.347 -0.670; H -2.676 3.185 -0.346; H -1.849 4.767 -0.152; H -1.686 3.491 1.101; H 0.217 2.908 -2.735; H -1.556 2.837 -2.601; H -0.715 4.416 -2.448; F 0.408 -0.851 -1.698; F -0.919 -0.321 1.682; F 1.618 -0.847 0.768"}}], "run_times": ["ωB97X-D3(BJ) relaxations of a neutral species, with its vibrations, and its single points in four functionals and with spin–orbit coupling, and its ions at that structure, its Hartree–Fock orbitals and its dipole in small fields, in PySCF, 2 runs (17 to 18 atoms): 1,531 to 2,127 s each on 8 vCPUs (AMD EPYC).", "search over the ions' shapes, conformers and spins, with the learned potential OrbMol-v2, 4 runs (4 to 18 atoms): 24 to 147 s each on 4 vCPUs (AMD EPYC).", "ωB97X-D3(BJ) relaxations of a cation, with its vibrations, and its single points in four functionals and with spin–orbit coupling, in PySCF, 2 runs (17 to 18 atoms): 968 to 2,416 s each on 8 vCPUs (AMD EPYC).", "ωB97X-D3(BJ) relaxations of an anion, with its vibrations, and its single points in four functionals and with spin–orbit coupling, in PySCF, 2 runs (17 to 18 atoms): 1,827 to 2,340 s each on 8 vCPUs (AMD EPYC).", "ωB97X-D3(BJ) relaxations of a neutral species, with its vibrations, and its single points in four functionals and with spin–orbit coupling, and its ions at that structure, its Hartree–Fock orbitals and its dipole in small fields, in PySCF, 3 runs (1 to 14 atoms): 14 to 732 s each on 4 vCPUs (AMD EPYC).", "ωB97X-D3(BJ) relaxations of a cation, with its vibrations, and its single points in four functionals and with spin–orbit coupling, in PySCF, 3 runs (1 to 14 atoms): 10 to 588 s each on 4 vCPUs (AMD EPYC).", "ωB97X-D3(BJ) relaxations of an anion, with its vibrations, and its single points in four functionals and with spin–orbit coupling, in PySCF, 3 runs (1 to 14 atoms): 13 to 1,131 s each on 4 vCPUs (AMD EPYC).", "search over shapes, conformers and spins, with the learned potential OrbMol-v2 (14 atoms): 24 s on 4 vCPUs (AMD EPYC)."]}